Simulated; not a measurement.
{"formula": "GdNi0.75Fe0.25O3", "space_group": "Pnma", "property": "random alloy", "of": {"alloy": "GdNi1-xFexO3", "x": 0.25}, "method": {"name": "r²SCAN+U (U = 2.4 eV on Ni and 2.5 eV on Fe) on a special quasirandom cell of 80 atoms, at 0 K and without the entropy of mixing", "program": "The DFT code, and icet 4.0 for the arrangement", "known_error": "We have no test on such alloys, and in our tests on eight alloys of two metals, the mixing energy missed the measured or fitted one by 17 meV per atom on average, and by 48 in Cu–Au."}, "notes": ["In our tests two codes' mixing energies differed by up to 1.3 meV per atom, which here would be 0.03 eV in the interaction parameter.", "r²SCAN+U can choose the wrong magnetic order for an end member, or give one to a crystal that really has none.", "The cell holds only 4 Fe atoms, so it is a rough stand-in for a random alloy.", "The distances are means over each shared site's 6 nearest atoms.", "The formation energy is relative to ferromagnetic hcp Gd, Ni's fitted energy, Fe's fitted energy and O₂'s fitted energy."], "caution": "Some of these results are doubtful; see the notes after them.", "values": {"mixing_energy_meV_per_atom": 5.1, "interaction_parameter_eV_per_shared_site": 0.135, "formation_energy_eV_per_atom": -2.534, "net_spin_moment_μB_per_atom": 1.8, "mean_sizes_of_spin_moments_in_atomic_spheres_μB": {"Gd": 6.86, "Ni": 1.28, "Fe": 3.67, "O": 0.05}, "density_g_per_cm3": 7.91, "volume_Å3_per_atom": 11.06, "volume_above_vegards_law_percent": 0.3, "mean_nearest_neighbour_distances_Å": {"Ni–O": 1.98, "Fe–O": 1.96}}, "structure": {"cell": {"a": 5.567, "b": 7.538, "c": 5.27}, "sites": [["Gd", "4c", 0.0679, 0.25, 0.4833], [{"Ni": 0.75, "Fe": 0.25}, "4a", 0, 0, 0], ["O", "4c", 0.4761, 0.25, 0.5934], ["O", "8d", 0.1971, 0.5482, 0.7013]], "relaxed_in": "r²SCAN+U", "starting_structure": "one between the relaxed GdNiO3 and GdFeO3, both begun in the structure of GdNiO3, which is a calculated one from the Materials Project"}, "ground_state": {"method": "r²SCAN+U", "program": "dft", "energy_above_hull_meV_per_atom": 5}, "notes_on_the_results": {"notes": ["The cell has no gap in r²SCAN+U, so HSE06 wasn't run.", "The mixing energy takes the end members on the cell's own k-points, and would be 4.9 meV per atom with them on their usual meshes. In our tests on small cells of metals, the k-points left errors of up to 4 meV per atom in the mixing energy.", "The cell's spins were started in the ferromagnetic order that was found for GdNiO3, with its ions' orbitals filled as in the end members. Another cell, which was started in GdFeO3's order, gave a mixing energy of 27.3 meV per atom, at x = 0.25. No other start was tried, so a lower state may exist, and a real alloy's spins may be disordered. The mixing energy is taken from each end member's own lowest state, which for GdFeO3 is antiferromagnetic.", "The cell comes out as a metal with its U, which suits insulators: a U favours moments, and an order of charges or orbitals that would open a gap can be missed.", "The structure is the supercell's average, in GdNiO3's symmetry, and the atoms lie up to 0.09 Å from its sites. A learned potential took the relaxation's first steps, and DFT finished it.", "Another structure of this formula, one built by analogy with a form of La₄Ni₃FeO₁₂, in space group P-1, lies 1 meV per atom below the crystal, which counts as a tie, and has nearly the same volume."]}, "run_times": {"this_property": ["r²SCAN+U single point, 11 runs (20 atoms, spin-polarised): from 11 s (24 k-points, light settings) to 2.5 min (400 k-points) on 4 vCPUs, summing to 6.2 min.", "r²SCAN+U single point, 20 runs (spin-polarised): from 15 s (20 atoms, 144 k-points, light settings) to 3.8 min (40 atoms, 200 k-points) on 16 vCPUs, summing to 14 min.", "r²SCAN+U search for the lowest filling of the orbitals, 4 runs (20 atoms, 18 k-points, spin-polarised, light settings): 27 s to 1.8 min each on 4 vCPUs, summing to 3.9 min.", "r²SCAN+U relaxation, 3 runs (20 atoms, spin-polarised): from 74 s (200 k-points, 6 steps) to 5.8 min (96 k-points, 9 steps) on 4 vCPUs, summing to 9.2 min.", "r²SCAN+U relaxation, 2 runs (spin-polarised): 58 s (20 atoms, 400 k-points, 5 steps) and 2.2 min (40 atoms, 48 k-points, 9 steps) on 16 vCPUs (AMD EPYC).", "r²SCAN+U relaxation, 3 runs (20 atoms, 400 k-points, spin-polarised): from 6 s to 7 s (both of those: 4 steps) on one H100 GPU, summing to 19 s.", "r²SCAN+U single point with band energies, 2 runs (20 atoms, 400 k-points, spin-polarised): 35 s (bands at 205 k-points) and 61 s (bands at 17 k-points) on 16 vCPUs (AMD EPYC).", "r²SCAN+U single point with band energies, 2 runs (20 atoms, 400 k-points, spin-polarised): 85 s (bands at 69 k-points) and 1.9 min (bands at 35 k-points) on 4 vCPUs.", "The learned potential PET-OMat, first guess at the structure, which DFT may not use (20 atoms): 9 s on 4 vCPUs (AMD EPYC).", "r²SCAN+U single point, 27 runs (20 atoms, spin-polarised): from 18 s (36 k-points, light settings) to 55 s (36 k-points) on 4 vCPUs (Intel Xeon), summing to 16 min.", "r²SCAN+U single point, 24 runs (spin-polarised): from 5 s (20 atoms, 36 k-points, light settings) to 14 min (80 atoms, 120 k-points) on 16 vCPUs, summing to 33 min.", "r²SCAN+U relaxation, 6 runs (spin-polarised): from 27 s (20 atoms, 36 k-points, 5 steps) to 19 min (80 atoms, 60 k-points, 5 steps) on 16 vCPUs, summing to 36 min.", "r²SCAN+U single point with band energies, 2 runs (20 atoms, 180 k-points, spin-polarised): 25 s (bands at 5 k-points) and 38 s (bands at 102 k-points) on 16 vCPUs (AMD EPYC).", "The learned potential PET-OMat, relaxations of the shaken end members, with the choice of their supercell, 2 runs (80 atoms): 44 to 45 s each on 4 vCPUs (AMD EPYC).", "icet and the learned potential PET-OMat, search for a special quasirandom structure, and its relaxation to start DFT from, 2 runs (80 atoms): 56 to 57 s each on 4 vCPUs (AMD EPYC).", "r²SCAN+U relaxation, unconverged (80 atoms, 60 k-points, spin-polarised, 7 steps): 32 min on 16 vCPUs (AMD EPYC).", "Together these used 35 vCPU-hours and 19 s of an H100.", "Its runs, timed or not, include those on its pure end members."]}}